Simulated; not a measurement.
{"formula": "SrSc2O4", "space_group": "C2/c", "property": "relaxed structure and formation energy", "method": {"name": "r²SCAN", "program": "dft", "known_error": "On oxides and halides in our tests, it missed measured formation enthalpies by 0.07 eV per atom and volumes by 1% on average. Its competing phases and elements may have used one too. Put on one zero, their energies agreed within 0.13 meV per atom in nine of ten, but about one magnetic run in fifty ended in another state."}, "notes": ["A learned potential took the relaxation's first steps, and DFT finished it. No distortion of lower symmetry was looked for, except any that an order of spins or orbitals brings, so the crystal may be unstable against one.", "The hull is built from a list of measured and predicted phases of these elements, in the same method. Most of those were relaxed by a learned potential and then loosely by DFT, which in a few left the potential's cell as it was.", "In our tests the cohesive energies of 22 transition metals missed by 0.4 eV per atom on average, and a compound carries its elements' errors in proportion.", "A label such as Sr1 counts that element's sites, in the structure's order.", "The formation energy is relative to fcc Sr (ferromagnetic in r²SCAN, unlike the real metal; the moments lower that metal by about 8 meV per Sr atom), hcp Sc (ferromagnetic in r²SCAN, unlike the real metal; the moments lower that metal by about 40 meV per Sc atom) and O₂ molecules.", "The relaxed crystal is itself among the listed phases, one from the Materials Project.", "The gap in r²SCAN is typically 20 to 30% too narrow, by our tests."], "structure": {"cell": {"a": 9.683, "b": 5.715, "c": 20.298, "beta": 90.32}, "sites": [["Sr", "4e", 0, 0.3787, 0.25], ["Sr", "8f", 0.1645, 0.1195, 0.6453], ["Sc", "8f", 0.0035, 0.3738, 0.4297], ["Sc", "8f", 0.1642, 0.1251, 0.947], ["Sc", "8f", 0.1688, 0.1229, 0.8054], ["O", "4a", 0, 0, 0], ["O", "4e", 0, 0.9498, 0.25], ["O", "8f", 0.0536, 0.336, 0.8756], ["O", "8f", 0.1242, 0.1467, 0.3796], ["O", "8f", 0.1521, 0.45, 0.9974], ["O", "8f", 0.1687, 0.3072, 0.1252], ["O", "8f", 0.2172, 0.3998, 0.7487]], "relaxed_in": "r²SCAN", "before_relaxation": {"source": "a calculated one from the Alexandria database", "space_group": "C2/c", "cell": {"a": 9.751, "b": 5.777, "c": 20.476, "beta": 90.29}, "sites": [["Sr", "4e", 0, 0.3829, 0.25], ["Sr", "8f", 0.1645, 0.1153, 0.6452], ["Sc", "8f", 0.0035, 0.3781, 0.4291], ["Sc", "8f", 0.1635, 0.1225, 0.9477], ["Sc", "8f", 0.1693, 0.1183, 0.8058], ["O", "4a", 0, 0, 0], ["O", "4e", 0, 0.9559, 0.25], ["O", "8f", 0.0529, 0.3311, 0.8757], ["O", "8f", 0.1258, 0.1508, 0.3803], ["O", "8f", 0.1519, 0.4479, 0.9974], ["O", "8f", 0.168, 0.3093, 0.1258], ["O", "8f", 0.2165, 0.3948, 0.7485]]}}, "values": {"formation_energy_eV_per_atom": -3.618, "energy_above_hull_meV_per_atom": 29, "cohesive_energy_eV_per_atom": 6.65, "band_gap_eV": 4.6, "gap_is_direct": false, "least_direct_gap_eV": 4.63, "density_g_per_cm3": 4.28, "volume_Å3_per_atom": 13.37, "magnetic_order": "none", "dimensions_of_bonding": 3, "is_polar": false, "nearest_neighbours_Å": {"Sc–O": 2.01, "Sr–O": 2.45}, "neighbours": {"Sr1": "12 O (3 at 2.45 to 2.46 and 9 at 3.05 to 3.26 Å) [distorted SrO₁₂ cuboctahedron]", "Sr2": "10 O (6 at 2.47 to 2.74 and 4 at 3.20 to 3.41 Å) and 4 Sc at 3.25 to 3.44 Å [1 more O at 3.54 Å]", "Sc1": "6 O (5 at 2.02 to 2.22 and 1 at 2.57 Å)", "Sc2": "6 O at 2.05 to 2.22 Å [ScO₆ octahedron, angles 77 to 110°]", "Sc3": "6 O at 2.01 to 2.20 Å [ScO₆ octahedron, angles 80 to 94°]", "O1": "4 Sc (2 at 2.05 and 2 at 2.57 Å, the nearest two 180° apart) and 2 Sr at 3.41 Å", "O2": "2 Sc at 2.02 Å (156° apart) and 3 Sr (1 at 2.45 and 2 at 2.69 Å)", "O3 and O6": "3 Sc at 2.04 to 2.22 Å and 2 Sr (1 at 2.47 to 2.48 and 1 at 3.05 to 3.07 Å)", "O4": "3 Sc (1 at 2.02, 1 at 2.10 and 1 at 2.20 Å) and 3 Sr (1 at 2.50, 1 at 3.18 and 1 at 3.22 Å)", "O5": "4 Sc at 2.12 to 2.22 Å", "O7": "2 Sc at 2.01 and 2.02 Å (160° apart) and 4 Sr (3 at 2.46 to 2.74 and 1 at 3.17 Å)"}, "shortest_distances_of_other_pairs_Å": {"Sc–Sc": 2.87, "Sr–Sr": 3.87}, "lowest_mixture_of_other_formulas": [{"formula": "Sc2O3", "space_group": "Ia-3", "share_of_atoms": 0.714, "formation_energy_eV_per_atom": -3.857, "structure_is_from": "the Materials Project"}, {"formula": "SrO", "space_group": "Fm-3m", "share_of_atoms": 0.286, "formation_energy_eV_per_atom": -2.976, "structure_is_from": "the Materials Project"}], "energy_above_that_mixture_meV_per_atom": -13}, "measured": ["Measured on SrSc2O4 (Pnma): density 4.59 g/cm³."], "notes_on_the_results": {"notes": ["Through its 12 O, Sr1 shares faces with 6 Sr and 8 Sc, and corners with 6 Sr and 6 Sc. Through its 10 O, Sr2 shares faces with 3 Sr and 6 Sc, edges with 4 Sc, and corners with 10 Sr and 2 Sc. Through its 6 O, Sc1 shares faces with 2 Sr, edges with 2 Sr and 5 Sc, and corners with 1 Sr and 5 Sc (Sc–O–Sc 155 to 180°). Through its 6 O, Sc2 shares faces with 1 Sr and 1 Sc, edges with 2 Sr and 5 Sc, and corners with 4 Sr and 2 Sc (Sc–O–Sc 161 to 180°). Through its 6 O, Sc3 shares faces with 7 Sr and 1 Sc, and corners with 6 Sc (Sc–O–Sc 155 to 160°).", "The crystal lies 29 meV per atom above another structure of this formula, one from the Materials Project in space group Pnma. That structure has a formation energy of −3.647 eV per atom and 12.5 Å³ per atom, and is listed with 28 atoms in its primitive cell. On its own mesh of k-points, that structure's gap is 4.0 eV in r²SCAN.", "No moments survive from a start with parallel spins.", "The band gap is indirect, from the zone-boundary point k = (0.5, 0.5, −0.5) to a point near k = (0.04, 0.39, 0.01). The least direct gap lies at the zone-boundary point k = (0.5, 0.5, 0). Here k is in the reciprocal axes of the conventional cell."]}, "run_times": {"relaxation_and_ground_state": ["The learned potential PET-MAD, first guess at the structure, which DFT may not use (42 atoms): 19 s on 4 vCPUs (AMD EPYC).", "r²SCAN single point, 2 runs (42 atoms): 13 s (16 k-points, spin-polarised) and 21 s (64 k-points) on 16 vCPUs (AMD EPYC).", "r²SCAN relaxation (42 atoms, 16 k-points, 5 steps): 20 s on 16 vCPUs (AMD EPYC).", "r²SCAN single point with band energies, 3 runs (42 atoms, 16 k-points): from 20 s (bands at 30 k-points) to 33 s (bands at 55 k-points) on 16 vCPUs (AMD EPYC), summing to 83 s.", "Together these used 38 vCPU-minutes."]}}